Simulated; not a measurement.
{"material": "amorphous Sn₃₆Zr₂₆Mg₂₀Ga₁₈ oxide", "nominal_atomic_percent": {"Ga": 6.64, "Mg": 7.38, "O": 63.1, "Sn": 13.28, "Zr": 9.59}, "how_its_cells_were_made": "The learned potential PET-MAD-S 1.6 cooled 6 melts of about 99 atoms (starting temperature 3700 to 4300 K) at 81 to 94 K/ps, with its pressure corrected to DFT's, to 45% of their starting temperature, and then to 300 K in a few ps. VASP, in r²SCAN+rVV10 without spin, then relaxed each glass's atoms and volume at 0 K. Springs kept the hot anions from pairing. So fast a quench leaves more disorder than a real glass has, and the composition may really crystallise or unmix.", "cell": "Number 4 of 6. One cell's values scatter about the glass's.", "atoms_in_the_cell": {"Ga": 6, "Mg": 7, "O": 62, "Sn": 13, "Zr": 10}, "structure": {"method": "A learned potential's quench, last relaxed in r²SCAN+rVV10 by our DFT code.", "cubic_cell_side_angstrom": 10.747, "positions_angstrom": {"Ga": [[0.33, 9.28, 8.11], [9.32, 4.83, 7.76], [2.51, 7.64, 6.69], [1.88, 0.18, 1.34], [6.43, 4.87, 8.9], [7.17, 3.35, 5.77]], "Mg": [[8.07, 1.12, 3.76], [4.19, 9.07, 1.6], [10.36, 6.79, 2.67], [5.15, 5.87, 5.67], [2.23, 1.49, 7.48], [7.48, 2.16, 8.29], [5.24, 0.58, 6.74]], "O": [[1.76, 1.69, 2.52], [3.98, 7.11, 1.71], [0.79, 8.42, 6.54], [6.91, 8.24, 8.78], [4.93, 9.23, 10.25], [3.09, 0.84, 0.07], [9.94, 6.57, 0.44], [5.89, 3.12, 9.09], [10.63, 4.02, 6.73], [8.66, 3.05, 4.65], [3.63, 4.65, 2.49], [8.11, 10.03, 2.9], [1.19, 2.39, 8.95], [2.87, 10.21, 2.78], [5.82, 7.18, 4.43], [0.0, 3.19, 0.62], [5.1, 3.32, 0.96], [3.23, 3.81, 9.91], [8.31, 0.66, 0.27], [2.83, 8.03, 4.61], [5.83, 0.97, 0.03], [1.25, 1.07, 5.73], [6.17, 4.32, 4.48], [5.23, 6.05, 10.05], [0.59, 6.26, 4.65], [4.42, 7.79, 6.57], [0.17, 8.17, 9.55], [4.02, 0.9, 8.35], [6.72, 1.73, 6.33], [3.97, 2.26, 4.39], [6.39, 9.75, 5.69], [9.24, 9.38, 8.12], [3.75, 10.56, 5.62], [7.63, 4.19, 1.57], [8.71, 8.56, 5.41], [8.34, 8.91, 0.19], [0.0, 8.71, 1.91], [9.46, 1.6, 7.82], [7.96, 5.65, 9.67], [0.76, 3.27, 4.45], [1.85, 5.98, 7.26], [8.68, 5.7, 5.32], [1.53, 10.57, 8.42], [8.4, 2.93, 10.07], [3.34, 5.37, 4.96], [5.63, 5.79, 7.54], [9.5, 6.65, 7.7], [1.42, 6.42, 2.08], [9.11, 0.53, 5.36], [9.64, 1.36, 2.62], [3.12, 8.21, 8.57], [7.72, 4.02, 7.43], [2.13, 6.01, 10.26], [2.51, 3.45, 7.04], [0.25, 0.34, 0.36], [8.36, 6.9, 2.94], [5.51, 9.31, 3.06], [2.38, 9.16, 0.44], [9.93, 4.71, 2.55], [6.56, 1.97, 2.79], [6.89, 0.2, 8.28], [10.38, 4.5, 9.27]], "Sn": [[1.61, 4.65, 5.67], [2.95, 6.49, 3.33], [4.97, 3.23, 3.06], [2.62, 0.83, 4.24], [4.38, 2.18, 10.01], [4.65, 8.92, 4.84], [9.48, 10.21, 1.48], [10.02, 7.15, 5.86], [3.16, 10.03, 9.47], [0.16, 2.88, 2.59], [1.11, 7.58, 0.44], [7.1, 2.33, 0.85], [5.07, 7.48, 8.56]], "Zr": [[8.14, 4.97, 3.59], [3.81, 5.35, 0.51], [9.28, 4.68, 0.36], [10.29, 1.84, 9.81], [1.65, 4.42, 8.74], [6.85, 10.05, 10.05], [7.34, 8.41, 3.81], [8.09, 10.24, 6.68], [10.24, 2.11, 5.9], [8.86, 7.55, 9.51]]}}, "density": {"method": "The volume that VASP's r²SCAN+rVV10 gave after the learned potential's quench.", "known_error": "It was 4% from the measured density (root mean square) in 45 oxide glasses and dense films.", "g_per_cm3": 5.4}, "thermal_conductivity": {"method": "Calculated by the harmonic theory of Allen and Feldman, in r²SCAN+rVV10 without spin, by our plane-wave PAW DFT code. That relaxed the cell's atoms again at its volume, to 0.003 eV/Å, and found its force constants by perturbation theory, at 500 eV and Γ. They were interpolated to 4×4×4 wavevectors, with the long-ranged forces of the Born charges. A mode's diffusivity sums its couplings to the others by the heat flux, and we gave that sum's delta function a Gaussian's standard deviation of 1.2 meV, which is four spacings of the lower half of the modes. The modes have Bose–Einstein statistics, and the structure is frozen at every temperature. Anharmonicity, the long free paths of sound waves, any electrons' heat and a film's interfaces are left out.", "known_error": "It usually reads low, and it failed its check on films. For about 55 bulk oxide glasses at room temperature, it gave a median 0.8 of the measured value, and 0.65 to 1.1 for eight in ten. About a quarter of those were measured as diffusivities, which we multiplied by our own heat capacities. For 19 oxide and nitride films the median was 0.8 too, but that range was 0.5 to 1.6, and it predicted the changes between one laboratory's films no better than assuming none. In–Zn and In–Ga–Zn oxides read 0.45 to 0.75, and no oxide of Hf or Zr could be checked. Other temperatures are nearly unchecked, and the cold values can be much lower still, as Si₃N₄'s was at 100 K.", "at_300_k_w_per_m_k": 0.886, "along_x_y_and_z_at_300_k_w_per_m_k": [0.861, 0.907, 0.89], "by_temperature_w_per_m_k": {"100 K": 0.444, "150 K": 0.616, "200 K": 0.738, "250 K": 0.825, "300 K": 0.886, "400 K": 0.962, "500 K": 1.0, "600 K": 1.03}}, "dielectric_response": {"method": "Perturbation theory in r²SCAN+rVV10 by our DFT code, on a shifted 2×2×2 mesh, with the ions' part from the harmonic modes at Γ. One soft mode can dominate that part in a cell.", "known_error": "These weren't themselves checked against measurements. In 356 oxide cells both constants were a median 2% above those of a method in VASP, whose static constant erred by about 25% against measured oxides. That one was 1.6 to 1.8 times too high for five of nine films with much La or Zr, and only 0.4 to 0.6 of the four highest measured constants, those of Nb₂O₅, SrTa₂O₆, LaLuO₃ and a bismuth borate.", "electronic_dielectric_constant": 3.94, "static_dielectric_constant": 15.2, "mean_born_charges_e": {"Ga": 3.02, "Mg": 2.16, "O": -2.17, "Sn": 4.06, "Zr": 4.82}}, "run_times": ["r²SCAN+rVV10 relaxation, perturbation theory with a field and Allen–Feldman sums in our DFT code (98 atoms): 606 s on 16 vCPUs (AMD EPYC)."]}